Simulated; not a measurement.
{"formula": "LiBiUS4", "space_group": "Imma", "property": "band gap", "method": {"name": "HSE06, without phonons or spin–orbit coupling", "program": "dft", "known_error": "We have no test on such magnets, and in our tests on four magnetic dioxides of actinides HSE06 missed the measured gap by 0.3 eV on average."}, "notes": ["Whether the gap is direct is judged in the zone of the magnetic cell, which is twice as large as the crystal's primitive cell and folds its bands.", "Spin–orbit coupling, which is left out, splits a partly filled f shell, and may change this gap markedly.", "The remaining notes are on the crystal's structure and ground state.", "A partly filled 5f shell has several states in r²SCAN, and a calculation can end in one that is up to 0.1 eV per atom above the lowest, with another gap and another ranking of the magnetic orders.", "The ground state's moments on uranium are the spins alone, without the orbital moments that spin–orbit coupling brings. The real moments on uranium, and their order, may be quite different, or they may vanish.", "r²SCAN puts the filled 5f levels of uranium too high and the empty ones too low, so the real gap may be much wider than r²SCAN's.", "r²SCAN+rVV10 can choose the wrong magnetic order, or give one to a crystal that really has none."], "values": {"band_gap_eV": 2.43, "gap_type": "indirect", "least_direct_gap_eV": 2.49, "band_gap_with_spin_orbit_eV": null}, "structure": {"cell": {"a": 8.119, "b": 7.902, "c": 11.264}, "sites": [["Li", "4e", 0, 0.25, 0.6226], ["Bi", "4a", 0, 0, 0], ["U", "4c", 0.25, 0.25, 0.25], ["S", "8h", 0, 0.0179, 0.249], ["S", "8i", 0.2457, 0.25, 0.0117]], "relaxed_in": "r²SCAN+rVV10", "starting_structure": "a calculated one from the Alexandria database"}, "ground_state": {"method": "r²SCAN+rVV10", "program": "dft", "energy_above_hull_meV_per_atom": 27, "band_gap_eV": 0.73, "band_gap_with_spin_orbit_eV": 0.56, "magnetic_order": "antiferromagnetic"}, "notes_on_the_results": {"notes": ["HSE06 with spin–orbit coupling isn't set up here for magnets. The change that the coupling makes in r²SCAN+rVV10 would leave a gap of 2.26 eV, but what it does to this partly filled shell there needn't hold in HSE06."]}, "run_times": {"this_property": ["HSE06 single point with band energies, 2 runs (28 atoms, 15 k-points, bands at 6 k-points, spin-polarised): 61 to 72 min each on 32 vCPUs (Intel Xeon).", "PBEsol+U single point, with its SCF unconverged (28 atoms, 4 k-points, spin-polarised): 2.3 min on 4 vCPUs (Intel Xeon).", "PBEsol+U single point, 2 runs (28 atoms, 4 k-points, spin-polarised): 30 s to 13 min each on 4 vCPUs (Intel Xeon).", "PBEsol+U search for the lowest filling of the orbitals (28 atoms, 4 k-points, spin-polarised, light settings): 18 min on 4 vCPUs (Intel Xeon).", "Together these used 73 vCPU-hours."]}}